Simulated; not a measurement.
{"formula": "Rb3Y3HfSe8", "space_group": "R-3m", "property": "Bader charges", "method": {"name": "r²SCAN+rVV10, with Bader's analysis of the density", "program": "our DFT code", "known_error": "In our tests on over 100 crystals, our DFT code's and VASP's mean charges of an element differed by 0.01 e in the median, and by about 0.3 e at most, in perchlorates, where our DFT code's match a calculation with all the electrons."}, "notes": ["Sites are numbered by element in the order of the structure's list, and are given only where an element's atoms differ by 0.05 e or more.", "A Bader charge is not an oxidation state: in a salt it's usually smaller, and in an alloy it also counts how the atoms share the space.", "Our own script averages the atoms' charges, and gives any maximum of the density on a bond between two like atoms of a non-metal or metalloid to those atoms.", "The values leave out spin–orbit coupling.", "The remaining notes are on the crystal's structure and ground state.", "The gap in r²SCAN+rVV10 is typically 20 to 30% too narrow, by our tests.", "With spin–orbit coupling a gap in r²SCAN+rVV10 is usually too narrow, so it needn't be nearer the real one than the gap without."], "structure": {"cell": {"a": 8.183, "c": 24.142}, "sites": [["Rb", "9d", 0.5, 0, 0.5], ["Y", "9e", 0.5, 0, 0], ["Hf", "3a", 0, 0, 0], ["Se", "6c", 0, 0, 0.2675], ["Se", "18h", 0.1581, 0.8419, 0.0633]], "relaxed_in": "r²SCAN+rVV10", "starting_structure": "a calculated one from the Alexandria database"}, "values": {"mean_charges_e": {"Rb": 0.8, "Y": 1.97, "Hf": 2.15, "Se": -1.31}, "charges_of_unlike_sites_e": {"Se1": -1.37, "Se2": -1.29}, "mean_basin_volumes_Å3": {"Rb": 28.4, "Y": 15.2, "Hf": 13.6, "Se": 38.0}}, "ground_state": {"method": "r²SCAN+rVV10", "program": "our DFT code", "energy_above_hull_meV_per_atom": 7, "magnetic_order": "none"}, "notes_on_the_results": {"notes": ["The basins leave out 4% of the cell, where the density is under 0.001 electrons per bohr³."]}, "run_times": {"this_property": ["Our DFT code, r²SCAN+rVV10 single point with Bader charges (15 atoms, 108 k-points): 63 s on 4 vCPUs (Intel Xeon)."]}}